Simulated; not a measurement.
{"formula": "SrSn3", "space_group": "R-3m", "property": "surface energy and work function", "of": {"face": "(1 0 -1 1)", "termination": "Sr, with Sn at 0.14 Å beneath it as cut"}, "method": {"name": "r²SCAN on a slab", "program": "dft", "known_error": "In our r²SCAN tests, work functions were 0.2 eV too low on average and up to 0.7 (37 faces of 16 crystals), and five elements' mean surface energies within 21% of measurement; compounds' are untested."}, "notes": ["The surface stress is rough: in our test on one face of a metal, it went from 0.8 to 1.9 N/m with the mesh and the thickness.", "The cut breaks 17.4 Sr–Sn (3.47 to 3.66 Å) and 5.0 Sn–Sn (3.23 Å) bonds per nm², for the two new faces together.", "The slab is bare and stoichiometric. A learned potential (PET-OMat) chose its cut and starting positions, from which r²SCAN relaxed it, with its middle held. A reconstruction may have been missed, and no other thickness was tried.", "The values leave out spin–orbit coupling.", "The remaining notes are on the crystal's structure and ground state.", "r²SCAN puts grey tin, the reference for Sn, about 0.1 eV per atom too far below white tin, the metal (against the real difference in Mehl et al., arXiv:2010.07168). So a metal's formation energy can be about 0.1 eV too high for each Sn atom, as our fit to measured intermetallics also finds, with a wide scatter. That changes its energy above the hull only where elemental Sn is a competing phase."], "caution": "Some of these results are doubtful; see the notes after them.", "values": {"surface_energy_J_per_m2": 0.45, "work_function_eV": 3.21, "tensile_surface_stress_averaged_over_directions_N_per_m": 0.5, "outer_atoms_move_out_from_slab_middle_A": {"Sr": -0.13}}, "structure": {"cell": {"a": 6.918, "c": 34.377}, "sites": [["Sr", "6c", 0, 0, 0.138], ["Sr", "6c", 0, 0, 0.2969], ["Sn", "18h", 0.1451, 0.8549, 0.4519], ["Sn", "18h", 0.1556, 0.8444, 0.0464]], "relaxed_in": "r²SCAN", "starting_structure": "a calculated one from the Materials Project", "slab": {"atoms": 32, "thickness_A": 11.8, "surface_cell": {"a": 6.92, "b": 12.14, "gamma": 106.6}}}, "ground_state": {"method": "r²SCAN", "program": "dft", "energy_above_hull_meV_per_atom": 63, "magnetic_order": "none"}, "notes_on_the_results": {"notes": ["Another cut of this face, which the learned potential puts about as low or lower, wasn't calculated to the end or failed a check."]}, "run_times": {"this_property": ["The learned potential PET-OMat, first guess at the structure, which DFT may not use (16 atoms): 11 s on 4 vCPUs (AMD EPYC).", "The learned potential PET-OMat, screening and relaxations of candidate slabs, 3 runs (at most 112 atoms): from 66 s (1 face) to 5.3 min (14 faces) on 16 vCPUs (Intel Xeon), summing to 7.9 min.", "r²SCAN relaxation in a fixed cell, 5 runs (cell with vacuum): from 16 s (16 atoms, 36 k-points, 4 steps) to 3.6 min (32 atoms, 18 k-points, 20 steps) on 16 vCPUs (AMD EPYC), summing to 6.6 min.", "r²SCAN single point, 2 runs (16 atoms, 64 k-points, cell with vacuum): 28 to 29 s each on 4 vCPUs (AMD EPYC).", "r²SCAN single point, 5 runs: from 43 s (16 atoms, 440 k-points) to 73 s (16 atoms, 480 k-points) on 16 vCPUs (AMD EPYC), summing to 4.8 min.", "r²SCAN single point (16 atoms, 384 k-points): 2.1 min on 4 vCPUs (Intel Xeon 6975P-C).", "Together these used 5.3 vCPU-hours.", "These runs were for 5 cuts of its faces together."]}}